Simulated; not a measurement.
{"formula": "Ca3Zn3Te2O12", "space_group": "Ia-3d", "property": "point defect", "of": {"defect": "Ca on Zn's site"}, "method": {"name": "r²SCAN supercell at one k-point, searched from several starting structures in PBEsol, relaxed in VASP, given its energies by single points in our DFT code, corrected for its size, and set against HSE06's band edges", "program": "VASP 6.6.1 for the supercells' structures, with our DFT code for their energies, our DFT code for the band edges and the permittivity, and pydefect 0.10.1 for the correction", "known_error": "This sort of defect wasn't checked systematically, but donors' levels deeper than 0.1 eV were 0.4 eV from measured ones on average, and anion vacancies' 0.6 eV, and localised holes were up to 0.8 eV too deep; formation energies were 0.5 eV off for Schottky and Frenkel pairs, nearly all in halides, and a like calculation of neutral oxygen vacancies was 0.8 eV off. All those tests but the oxygen vacancies' had VASP's energies for the supercells, and not our DFT code's. The cells weren't relaxed again in our DFT code, which would usually change the energies only slightly. A capture's relaxation and emission peak are more sensitive to that."}, "notes": ["O₂ is taken as no richer than at 1000 K and 1 bar, and all else is at 0 K.", "An electron that might trap itself beside it wasn't sought. Only the nearest neighbours are listed, so longer bonds may be left out. HSE06 often makes so wide a gap too narrow, by a few tenths of an eV or, in the widest, by over 2 eV, so levels may lie further from one edge or both than is given, and one just inside the true gap may be missed. The edges' error also passes into the formation energies of charged states, and of those with a shallow or localised carrier.", "The remaining notes are on the crystal's structure and ground state.", "The gap in r²SCAN is typically 20 to 30% too narrow, by our tests."], "values": {"host_band_gap_eV": 4.23, "stable_charges": [1, 0], "transition_levels": [{"charges": "+1/0", "above_valence_band_eV": 0.73, "below_conduction_band_eV": 3.5, "kind": "hole localised at the defect"}], "formation_energy_with_fermi_level_at_valence_band_top_eV": {"+2": null, "+1": 0.62, "0": 1.35}, "formation_energy_with_fermi_level_in_mid_gap_eV": 1.35, "growth_for_these_energies": {"favours_the_defect": "most", "chemical_potentials_from_elements_at_0_K_eV": {"Ca": -5.61, "Zn": -2.17}, "in_equilibrium_with": ["solid Ca₃TeO₆ (structure by analogy)"]}, "opposite_growth": {"chemical_potentials_from_elements_at_0_K_eV": {"Ca": -6.39, "Zn": -2.17}, "in_equilibrium_with": ["solid Zn₃TeO₆ (structure by analogy)"], "adds_to_formation_energy_eV": 0.78}, "unpaired_electrons": {"+1": 1, "0": 0}, "capture_of_a_carrier": {"charge_before": 1, "captures": "electron", "zero_phonon_line_eV": 3.5, "relaxation_energy_eV": 1.16, "mean_phonon_energy_meV": 55, "huang_rhys_factor": 21.0, "classical_barrier_to_nonradiative_capture_eV": 1.18, "emission_peak_if_radiative_eV": 2.34, "emission_width_at_300_K_eV": 0.67}}, "structure": {"cell": {"a": 12.575}, "sites": [["Ca", "24c", 0.125, 0, 0.25], ["Zn", "24d", 0.375, 0, 0.25], ["Te", "16a", 0, 0, 0], ["O", "96h", 0.0268, 0.0499, 0.6429]], "relaxed_in": "r²SCAN", "starting_structure": "a measured one from the Crystallography Open Database"}, "ground_state": {"method": "r²SCAN", "program": "our DFT code", "energy_above_hull_meV_per_atom": 0, "magnetic_order": "none"}, "notes_on_the_results": {"notes": ["Charges from +2 to −2 were calculated, in a supercell of 80 atoms whose images lie 10.9 Å apart. There, at one mean-value k-point, away from Γ, VASP relaxed 14 defect structures with PBEsol, and then, with r²SCAN, the best at each charge that the defect held. A relaxation stops, often at its first step in the second functional, once it is predicted to gain under 4 meV more in the first or 8 meV in the second, and that gain is counted. One that runs out of steps may have up to 50 meV left. The size correction (after Kumagai and Oba) uses a static permittivity of 10.1.", "Aligned by the mean electrostatic potential, HSE06's valence-band top lies 0.88 eV below r²SCAN's, and its conduction-band bottom 0.35 eV above r²SCAN's, whose gap is 3.00 eV with the supercell's settings. These values leave out spin–orbit coupling, which hardly changes the ground state's gap. Unless it is said below, a deep level stays put while those edges move, so its depth changes by that edge's shift.", "The formation energies and levels are from single points in our DFT code with r²SCAN, at the same k-point, on the structures that VASP relaxed: the perfect cell's and the defect's at charges of +2 and 0, and also as the trapped hole distorts it. The elements' energies are our DFT code's too, as the chemical potentials are. The structures, the spins, the orbitals that decide which states count and the relaxation that follows a capture are VASP's. So are r²SCAN's own gap and band edges above, and the energy by which the perfect crystal traps a carrier, which therefore compares only roughly with the energies here.", "At the level (+1/0) the hole is localised on a pair of O that were 2.54 Å apart. Its energy is taken from the orbital that it empties, in the distorted cell with that orbital filled, since r²SCAN would spread it out, and moves with the valence-band top from r²SCAN to HSE06.", "At a charge of 0, it has 4 O at 2.13 Å, where Zn had 4 O at 1.93 Å. At a charge of +1 the defect has the localised hole. It is shared by two O, which close from 2.54 to 2.32 Å and hold 50% and 25% of its orbital.", "At a charge of +2 it or the atoms near it can rearrange, but the best such structure that was found didn't come out stable: it has 4 O at 2.10 to 2.21 Å, where Zn had 4 O at 1.93 Å, and one O atom has moved 1.1 Å off its site, and two O have formed a bond of 1.52 Å.", "At a charge of +1 the defect can capture an electron from the conduction-band bottom, which frees 3.50 eV. The atoms then move, by 3.6 amu^½ Å in mass-weighted distance, and give 1.16 eV to phonons, so the emission peaks at 2.34 eV. Of that relaxation, 0.33 eV is the correction for the cell's size, mostly for the ions' polarisation beyond it. The motion and its forces are only those within the cell. By the forces that set off that motion, the phonons' mean energy is 55 meV, and so the Huang–Rhys factor is 21. That makes the band 0.60 eV wide at half its height in the cold, and 0.67 eV at 300 K. The two states' parabolas cross 1.2 eV up, which is the classical barrier to capture without light. Any error in HSE06's gap passes into these energies. Stiff modes rule the phonons' mean energy, so the Huang–Rhys factor is a lower bound. In our tests in GaN, this method's emission peaks were 0.15 to 0.9 eV too low.", "By this method a hole also traps itself in the perfect crystal, by 0.45 eV, so no more than the rest of its depth binds it to the defect.", "With two or more holes, this defect may have a lower structure than the search found, since the atoms around it can then bond or move in more ways than were tried. So the values that this is likeliest to change aren't given, and the others are for the structures that were found."]}, "run_times": {"this_property": ["Our DFT code, r²SCAN single point (80 atoms, 3×3×3 k-mesh): 11 s on 16 vCPUs (AMD EPYC).", "Our DFT code, HSE06 single point (80 atoms, 2×2×2 k-mesh): 2.8 min on 32 vCPUs (AMD EPYC).", "Our DFT code, r²SCAN single point with band energies (80 atoms, 3×3×3 k-mesh, bands at 4 k-points): 17 s on 16 vCPUs (AMD EPYC).", "Our DFT code, r²SCAN DFPT Γ-point phonons, permittivity and Born charges with their ground state (80 atoms, 3×3×3 k-mesh, further k-points of its own for the field's response): 24 min on 16 vCPUs (Intel Xeon).", "pydefect, finite-size charge corrections, 15 runs: 2 to 3 s each on 4 vCPUs, summing to 32 s.", "Our DFT code, r²SCAN single point, 4 runs (80 atoms, 1 k-point): from 40 s to 79 s (charged cell) on 4 vCPUs (Intel Xeon), summing to 4.1 min.", "Our DFT code, r²SCAN single point with band energies, 2 runs (80 atoms, 3×3×3 k-mesh, bands at 11 k-points): 88 s to 5.2 min each on 4 vCPUs (Intel Xeon).", "Its runs, timed or not, include those on the perfect crystal, and any on an element, but not those behind its hull of competing phases."]}}